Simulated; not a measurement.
{"material": "Ir(111) on ZnF₂(110) (rutile structure)", "family": "metal films on oxides and halides", "design": {"metal": "Ir(111)", "substrate": "ZnF2(110)"}, "interface": "Ir(111) on ZnF₂(110) (rutile structure)", "metal_structure": "fcc", "model": "A clean film on a clean face, at 0 K. It is strained to a common cell with at least six of its atoms to a layer, and never to a smaller one or a multiple of that, even where the two lattices match, so it usually meets the face at many different sites. The work of adhesion is the work to part them, or twice the metal's surface energy if that is less. The contact angle follows from it by the Young–Dupré equation.", "method": "r²SCAN+rVV10 with PAW at 450 eV, in the DFT code. The learned potential PET-MAD searched for the face's reconstruction and the film's placing, and DFT relaxed the lowest that it found, with the ceramic's lower half held and the film's outer layers rigid. There is no dipole correction. Each material's crystal and surface energy, and an insulator's band edges, were calculated once beforehand, and aren't among this design's timed runs.", "check_against_measurements": {"summary": "The work of adhesion was compared with published wetting, mostly read at second hand (Harding 1970, Ogino 1973, Li 1992, Gladkikh 2015, and others). Nearly all is of liquid drops, whose works were divided by 0.78, the median ratio of the liquids' measured tensions to the calculated surface energies. On 46 pairs, changes were 0.73 J/m² off, against 0.84 for predicting none, but changes of substrate alone were no better than predicting none, and Fe, Co and Ni on silica came out about 1 J/m² too low. So the least change is supported only for a change of metal. A single contact angle, fitted to all pairs, does better, at 0.60. Pairs that reacted in the laboratory were left out, though some are allowed here, such as Ti on MgO. The angle was not scored, and the height and the barrier are unchecked. Three pairs that were found later, on Y₂O₃ and BaTiO₃, were missed by 0.4 to 0.6 J/m², and leave those figures nearly as they are. Only 16 of the listed crystals were compared, so the rest are unchecked, as are films of Sb, Bi and compounds.", "properties": {"work of adhesion": {"bar": "missed, with an error in a change of 0.73 J/m² where at most 0.45 was allowed, and 73% of signs right where 80% were needed", "least_change_taken_as_resolved": "0.8 J/m²"}}, "failed": {"a work of adhesion's change between two substrates": "an error in a change of 0.68 J/m², against a bar of 0.45 and 0.60 for predicting no change"}}, "work_of_adhesion_J_per_m2": 0.72, "work_to_part_J_per_m2": 0.72, "work_to_part_before_sides_relax_J_per_m2": 1.25, "work_to_part_by_PET_MAD_J_per_m2": 0.39, "given_back_as_sides_relax_J_per_m2": {"film": 0.03, "ceramic": 0.5}, "contact_angle_degrees": 139, "metal_surface_energy_J_per_m2": 2.91, "ceramic_surface_energy_mean_of_both_faces_J_per_m2": 0.74, "first_layer_above_highest_ceramic_atom_angstrom": 2.16, "first_layer_to_nearest_ceramic_atom": {"Ir–F": {"least_angstrom": 2.18, "mean_angstrom": 3.01, "film_atoms": 10, "film_atoms_near_the_least": 3, "near_means_within_angstrom": 0.35}, "Ir–Zn": {"least_angstrom": 2.55, "mean_angstrom": 3.56, "film_atoms": 10, "film_atoms_near_the_least": 1, "near_means_within_angstrom": 0.35}}, "in_the_top_angstrom_of_a_cell_of_the_bare_face": "1 F", "area_angstrom2": 62.0, "film_principal_strains": [0.0223, -0.048], "angle_as_laid_between_film_shortest_in_plane_bond_and_face_shortest_repeat_degrees": 14.9, "k_mesh": [4, 3, 1], "electron_barrier_with_HSE06_edges_eV": 2.11, "ceramic_HSE06_gap_on_its_mesh_eV": 6.19, "barrier_range_over_the_middle_atoms_eV": 1.73, "barrier_definition": "The bulk's HSE06 conduction edge, lined up on the electrostatic potential at the slab's middle atoms, less the slab's r²SCAN+rVV10 Fermi level. The range is the span of those atoms' line-ups. That span is between single sites of a thin, relaxed slab, and isn't the mean's error. In 173 test designs the innermost atoms alone moved the mean by at most about 0.25 eV.", "bulk_HSE06_and_r2SCAN_edges_seconds_on_16_CPUs": 20, "crystals": ["ZnF₂ is indexed in P42/mnm, with a = 4.683 Å, c = 3.118 Å, as DFT relaxed it. It started from the Crystallography Open Database's entry 2103615, which PET-MAD relaxed first."], "structure_relaxed_by_PET_MAD": {"cell_angstrom": [[-6.623, 3.118, 0.0], [-6.623, -6.237, 0.0], [0.0, 0.0, 29.071]], "elements": ["F", "F", "F", "F", "F", "F", "F", "F", "F", "Zn", "Zn", "Zn", "Zn", "Zn", "Zn", "F", "F", "F", "F", "F", "F", "F", "F", "F", "F", "F", "F", "Zn", "Zn", "Zn", "Zn", "Zn", "Zn", "F", "F", "F", "F", "F", "F", "F", "F", "F", "F", "F", "F", "Zn", "Zn", "Zn", "Zn", "Zn", "Zn", "F", "F", "F", "Ir", "Ir", "Ir", "Ir", "Ir", "Ir", "Ir", "Ir", "Ir", "Ir", "Ir", "Ir", "Ir", "Ir", "Ir", "Ir", "Ir", "Ir", "Ir", "Ir", "Ir", "Ir", "Ir", "Ir", "Ir", "Ir", "Ir", "Ir", "Ir", "Ir", "Ir", "Ir", "Ir", "Ir", "Ir", "Ir", "Ir", "Ir", "Ir", "Ir"], "positions_angstrom": [[-9.934, -3.122, 5.5], [-3.312, -0.003, 5.5], [-9.934, -0.003, 5.5], [-5.395, -4.679, 6.632], [-5.395, 1.558, 6.632], [-5.395, -1.56, 6.632], [-7.851, -1.56, 6.632], [-7.851, -4.679, 6.632], [-7.851, 1.558, 6.632], [-6.623, -3.12, 6.827], [-6.623, 3.117, 6.827], [-6.623, -0.001, 6.827], [-9.934, -1.562, 6.641], [-3.312, 1.556, 6.641], [-3.312, -1.562, 6.641], [-9.934, -3.12, 8.071], [-3.311, -0.001, 8.071], [-9.934, -0.001, 8.071], [-6.623, -3.119, 8.789], [-0.0, -0.0, 8.789], [-6.623, -0.0, 8.789], [-8.628, -1.559, 10.085], [-8.628, -4.678, 10.085], [-2.005, -1.559, 10.085], [-11.24, -1.559, 10.085], [-4.617, 1.559, 10.085], [-4.617, -1.559, 10.085], [-9.934, -3.118, 10.085], [-3.311, 0.0, 10.085], [-3.311, -3.118, 10.085], [-6.623, -1.559, 10.085], [-6.623, -4.678, 10.085], [-6.623, 1.559, 10.085], [-6.617, -3.119, 11.474], [-6.611, 3.112, 11.45], [-6.618, 0.007, 11.449], [-9.954, -3.09, 12.126], [-3.301, 0.006, 12.11], [-3.279, -3.141, 12.12], [-5.328, -4.692, 13.613], [-5.332, 1.57, 13.593], [-5.356, -1.543, 13.522], [-7.873, -1.533, 13.603], [-7.846, -4.692, 13.52], [-7.866, 1.556, 13.581], [-6.603, -3.114, 13.484], [0.029, -0.003, 13.434], [-6.6, 0.011, 13.431], [-9.911, -1.554, 13.476], [-3.277, 1.562, 13.383], [-3.297, -1.552, 13.372], [-9.739, -3.184, 14.665], [-3.299, -0.001, 14.662], [-3.422, -3.038, 14.66], [-8.54, -1.253, 17.017], [-11.255, -1.882, 17.018], [-11.899, -4.372, 16.972], [-13.205, -0.012, 16.926], [-13.846, -2.504, 16.943], [-7.882, 1.235, 16.974], [-15.855, -0.616, 16.951], [-16.509, -3.131, 16.933], [-10.552, 0.59, 16.947], [-12.561, 2.486, 16.952], [-7.425, -0.218, 19.19], [-10.078, -0.844, 19.185], [-10.754, -3.339, 19.183], [-12.047, 1.022, 19.142], [-12.74, -1.463, 19.185], [-13.4, -3.958, 19.179], [-14.709, 0.402, 19.179], [-15.395, -2.077, 19.121], [-9.426, 1.662, 19.148], [-18.027, -2.716, 19.159], [-6.297, 0.813, 21.358], [-8.946, 0.19, 21.358], [-9.608, -2.305, 21.358], [-10.933, 2.061, 21.358], [-11.595, -0.434, 21.358], [-12.258, -2.929, 21.358], [-13.582, 1.437, 21.358], [-14.244, -1.058, 21.358], [-14.907, -3.552, 21.358], [-16.893, -1.682, 21.358], [-8.505, -1.266, 23.571], [-11.154, -1.889, 23.571], [-11.816, -4.384, 23.571], [-13.141, -0.018, 23.571], [-13.803, -2.513, 23.571], [-7.842, 1.229, 23.571], [-15.79, -0.642, 23.571], [-16.452, -3.137, 23.571], [-10.492, 0.605, 23.571], [-12.478, 2.476, 23.571]]}, "structure_relaxed_by_DFT": {"cell_angstrom": [[-6.623, 3.118, 0.0], [-6.623, -6.237, 0.0], [0.0, 0.0, 29.071]], "elements": ["F", "F", "F", "F", "F", "F", "F", "F", "F", "Zn", "Zn", "Zn", "Zn", "Zn", "Zn", "F", "F", "F", "F", "F", "F", "F", "F", "F", "F", "F", "F", "Zn", "Zn", "Zn", "Zn", "Zn", "Zn", "F", "F", "F", "F", "F", "F", "F", "F", "F", "F", "F", "F", "Zn", "Zn", "Zn", "Zn", "Zn", "Zn", "F", "F", "F", "Ir", "Ir", "Ir", "Ir", "Ir", "Ir", "Ir", "Ir", "Ir", "Ir", "Ir", "Ir", "Ir", "Ir", "Ir", "Ir", "Ir", "Ir", "Ir", "Ir", "Ir", "Ir", "Ir", "Ir", "Ir", "Ir", "Ir", "Ir", "Ir", "Ir", "Ir", "Ir", "Ir", "Ir", "Ir", "Ir", "Ir", "Ir", "Ir", "Ir"], "positions_angstrom": [[-9.934, -3.122, 5.5], [-3.312, -0.003, 5.5], [-9.934, -0.003, 5.5], [-5.395, -4.679, 6.632], [-5.395, 1.558, 6.632], [-5.395, -1.56, 6.632], [-7.851, -1.56, 6.632], [-7.851, -4.679, 6.632], [-7.851, 1.558, 6.632], [-6.623, -3.12, 6.827], [-6.623, 3.117, 6.827], [-6.623, -0.001, 6.827], [-9.934, -1.562, 6.641], [-3.312, 1.556, 6.641], [-3.312, -1.562, 6.641], [-9.934, -3.12, 8.071], [-3.311, -0.001, 8.071], [-9.934, -0.001, 8.071], [-6.623, -3.119, 8.789], [-0.0, -0.0, 8.789], [-6.623, -0.0, 8.789], [-8.628, -1.559, 10.085], [-8.628, -4.678, 10.085], [-2.005, -1.559, 10.085], [-11.24, -1.559, 10.085], [-4.617, 1.559, 10.085], [-4.617, -1.559, 10.085], [-9.934, -3.118, 10.085], [-3.311, 0.0, 10.085], [-3.311, -3.118, 10.085], [-6.623, -1.559, 10.085], [-6.623, -4.678, 10.085], [-6.623, 1.559, 10.085], [-6.624, -3.118, 11.36], [-6.617, 3.091, 11.414], [-6.629, 0.027, 11.413], [-9.994, -3.096, 12.087], [-3.311, -0.0, 12.068], [-3.254, -3.144, 12.086], [-5.313, -4.737, 13.585], [-5.343, 1.552, 13.51], [-5.4, -1.558, 13.443], [-7.943, -1.509, 13.584], [-7.858, -4.686, 13.449], [-7.914, 1.559, 13.511], [-6.628, -3.122, 14.135], [0.005, 0.006, 13.401], [-6.642, -0.014, 13.399], [-9.94, -1.562, 13.434], [-3.269, 1.558, 13.315], [-3.367, -1.561, 13.31], [-9.732, -3.224, 14.622], [-3.322, -0.004, 14.594], [-3.524, -3.018, 14.615], [-8.574, -1.244, 16.826], [-11.292, -1.883, 16.826], [-11.937, -4.374, 16.79], [-13.243, -0.01, 16.689], [-13.887, -2.505, 16.772], [-7.916, 1.24, 16.79], [-15.905, -0.604, 16.79], [-16.554, -3.123, 16.769], [-10.585, 0.593, 16.785], [-12.607, 2.488, 16.772], [-7.46, -0.224, 19.006], [-10.106, -0.856, 18.989], [-10.776, -3.344, 18.981], [-12.082, 1.016, 18.953], [-12.769, -1.461, 18.996], [-13.426, -3.956, 18.994], [-14.74, 0.394, 18.987], [-15.416, -2.09, 18.945], [-9.455, 1.646, 18.956], [-18.054, -2.726, 18.957], [-6.324, 0.808, 21.174], [-8.973, 0.184, 21.174], [-9.635, -2.31, 21.174], [-10.96, 2.056, 21.174], [-11.622, -0.439, 21.174], [-12.284, -2.934, 21.174], [-13.609, 1.432, 21.174], [-14.271, -1.063, 21.174], [-14.933, -3.558, 21.174], [-16.92, -1.687, 21.174], [-8.532, -1.271, 23.388], [-11.181, -1.894, 23.388], [-11.843, -4.389, 23.388], [-13.167, -0.024, 23.388], [-13.83, -2.518, 23.388], [-7.869, 1.224, 23.388], [-15.816, -0.647, 23.388], [-16.479, -3.142, 23.388], [-10.518, 0.6, 23.388], [-12.505, 2.471, 23.388]]}, "run_times": ["search of a film's placings with PET-MAD (94 atoms): 65 s on 16 vCPUs (AMD EPYC).", "r²SCAN+rVV10 relaxation of a slab, 5 runs (40 to 94 atoms): 20 to 812 s each on 16 vCPUs (AMD EPYC, Intel Xeon).", "r²SCAN+rVV10 levels of a slab (94 atoms): 52 s on 16 vCPUs (AMD EPYC)."]}